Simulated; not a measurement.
{"material": "amorphous LaYO₃ on InGaAs₂", "family": "amorphous insulators on silicon, germanium and other cubic channels", "design": {"channel": "InGaAs2", "host": "La", "guest": "Y", "share": 0.5, "nitrogen": 0}, "what": "one periodic stack of amorphous LaYO₃ and InGaAs₂(001), with two interfaces", "formula": "Ga24In24La26Y26As40O90", "method": "A stack is periodic, with two abrupt interfaces on InGaAs₂(001), and has no native oxide, interlayer, hydrogen or fixed charge. Both of the channel's faces end in Ga and In. The insulator has just enough extra anions to take the electrons of the faces' cut bonds. The channel is an unstrained, ordered cell of eight atoms, and not a random alloy. The insulator was melted and quenched between the faces by the learned potential PET-MAD, with every mass set to 25 u, under restraints that keep the channel whole, its back bonds free of anions, the anions apart and the film unpolarised. Then r²SCAN relaxed it for up to about eight steps at one k-point, with the channel's inner planes held, and lined up the two sides by the potentials at their atoms. The insulator's edges are medians over 6 cells of the glass alone, which PET-MAD quenched and r²SCAN relaxed. They are from PBE0 with 1/ε∞ of exact exchange, in one snapshot of PET-MAD's zero-point and 300 K vibrations. The channel's edges are HSE06's at r²SCAN's lattice, with the valence edge raised as spin–orbit coupling raises r²SCAN's. The code is our DFT code, but for the channel's lattice and spin–orbit shift and the glass's ε∞, which are VASP's.", "check_against_measurements": {"summary": "This method failed its check, against internal photoemission from one group on 12 channels and photoemission from seven groups on silicon. Between channels, a change in the insulator's conduction edge over the channel's valence edge was 0.68 eV off (root mean square), where 0.5 was allowed and predicting no change gives 0.70. A change of insulator was 0.69 eV off for electrons, against 0.64, and 0.87 for holes, against 0.92. Without silica, both were about twice as far off as predicting no change. Against internal photoemission, the conduction edges of insulators other than silica lay 0.5 eV too low on silicon, on average, and 0.5 eV too high on germanium. Barriers for holes were 0.7 eV too high on average, and Al₂O₃'s and HfO₂'s on silicon 0.9 to 2.3 eV too high. Nine of the alloy channels weren't compared, SiGe among them. The channel's gap, which the barrier for electrons subtracts, is unchecked, as are the density, the permittivity and the bonds.", "properties": {}}, "caveats": ["The potential feels no long-range field, and it sets where the ions near the interface end up, and so the interface's dipole. Melting eight pairs again in r²SCAN moved their mean barriers by up to 0.7 eV, and the standard errors leave that out.", "A stack has a gap if r²SCAN gives it over 0.3 eV at its one k-point. The others are averaged in, and the mean is unsound if they are the majority.", "By our own rule, a cell is partly crystallised if its cations' strongest Bragg peak is over half a perfect crystal's. Glassy ones have 0.15 to 0.4 of it, and some lie between.", "The hybrid's gaps of these glasses can miss those of real films by about 2 eV either way. Silica's is 9.9 eV against a measured 8.9 (Afanas'ev and Stesmans, 2000)."], "this_stack": {"electron_barrier_ev": 2.651, "hole_barrier_ev": 2.214, "r2scan_gap_at_one_k_point_ev": 1.567}, "mean_of_all_stacks": {"electron_barrier_ev": 2.634, "hole_barrier_ev": 2.231, "percent_with_a_gap": 100.0}, "partly_crystallised": false, "strongest_bragg_peak_of_the_cations": 0.281, "mean_atom_of_the_channel_faces": {"bonds_to_insulator_anions": 1.938, "bonds_to_insulator_cations": 0.062, "bonds_along_the_face": 0.0, "share_with_under_four_bonds": 0.125}, "largest_force_left_ev_angstrom": 0.475, "quench_ps": 13.8, "structure_from_learned_potential": {"lattice_angstrom": [[11.782, 0.0, 0.0], [0.0, 11.782, 0.0], [0.0, 0.0, 34.606]], "sites_fractional": [["Ga", 0.9992, 0.0274, 0.4226], ["In", 0.2404, 0.2193, 0.4148], ["Ga", 0.9801, 0.4906, 0.4361], ["In", 0.2642, 0.7954, 0.43], ["Ga", 0.4874, 0.9843, 0.4244], ["In", 0.7935, 0.2664, 0.4302], ["Ga", 0.534, 0.5141, 0.4305], ["In", 0.7212, 0.7339, 0.4193], ["As", 0.1139, 0.384, 0.3873], ["As", 0.3981, 0.1199, 0.3784], ["As", 0.1083, 0.88, 0.3843], ["As", 0.3865, 0.6315, 0.3917], ["As", 0.6287, 0.3731, 0.3877], ["As", 0.8813, 0.1339, 0.3789], ["As", 0.6054, 0.8738, 0.3798], ["As", 0.8902, 0.6254, 0.3867], ["Ga", 0.0054, 0.259, 0.3402], ["In", 0.2482, 0.9981, 0.3397], ["Ga", 0.0018, 0.7501, 0.3409], ["In", 0.2535, 0.5059, 0.3439], ["Ga", 0.5086, 0.257, 0.3405], ["In", 0.7474, 1.0, 0.3395], ["Ga", 0.4924, 0.7439, 0.3403], ["In", 0.7531, 0.5008, 0.3417], ["As", 0.1151, 0.125, 0.2979], ["As", 0.385, 0.375, 0.2979], ["As", 0.1151, 0.625, 0.2979], ["As", 0.385, 0.875, 0.2979], ["As", 0.6151, 0.125, 0.2979], ["As", 0.885, 0.375, 0.2979], ["As", 0.6151, 0.625, 0.2979], ["As", 0.885, 0.875, 0.2979], ["Ga", 0.0, 0.0, 0.2553], ["In", 0.25, 0.25, 0.2553], ["Ga", 0.0, 0.5, 0.2553], ["In", 0.25, 0.75, 0.2553], ["Ga", 0.5, 0.0, 0.2553], ["In", 0.75, 0.25, 0.2553], ["Ga", 0.5, 0.5, 0.2553], ["In", 0.75, 0.75, 0.2553], ["As", 0.1151, 0.375, 0.2128], ["As", 0.385, 0.125, 0.2128], ["As", 0.1151, 0.875, 0.2128], ["As", 0.385, 0.625, 0.2128], ["As", 0.6151, 0.375, 0.2128], ["As", 0.885, 0.125, 0.2128], ["As", 0.6151, 0.875, 0.2128], ["As", 0.885, 0.625, 0.2128], ["Ga", 0.0, 0.25, 0.1702], ["In", 0.25, 0.0, 0.1702], ["Ga", 0.0, 0.75, 0.1702], ["In", 0.25, 0.5, 0.1702], ["Ga", 0.5, 0.25, 0.1702], ["In", 0.75, 0.0, 0.1702], ["Ga", 0.5, 0.75, 0.1702], ["In", 0.75, 0.5, 0.1702], ["As", 0.1151, 0.125, 0.1277], ["As", 0.385, 0.375, 0.1277], ["As", 0.1151, 0.625, 0.1277], ["As", 0.385, 0.875, 0.1277], ["As", 0.6151, 0.125, 0.1277], ["As", 0.885, 0.375, 0.1277], ["As", 0.6151, 0.625, 0.1277], ["As", 0.885, 0.875, 0.1277], ["Ga", 0.9969, 0.0025, 0.083], ["In", 0.2557, 0.2465, 0.0859], ["Ga", 0.9934, 0.5035, 0.086], ["In", 0.2426, 0.7613, 0.0836], ["Ga", 0.4977, 0.001, 0.0863], ["In", 0.7597, 0.2451, 0.0849], ["Ga", 0.4976, 0.502, 0.0879], ["In", 0.7514, 0.7509, 0.0841], ["As", 0.1219, 0.3829, 0.0473], ["As", 0.3915, 0.1254, 0.0426], ["As", 0.1095, 0.8828, 0.0352], ["As", 0.398, 0.64, 0.0474], ["As", 0.6148, 0.3759, 0.048], ["As", 0.9107, 0.1426, 0.0378], ["As", 0.6158, 0.8823, 0.0414], ["As", 0.8841, 0.6225, 0.0399], ["Ga", 0.0842, 0.2906, 0.9869], ["In", 0.2416, 0.0301, 0.9972], ["Ga", 0.0127, 0.7258, 0.9953], ["In", 0.2421, 0.533, 0.0122], ["Ga", 0.5234, 0.2446, 0.003], ["In", 0.7317, 0.048, 0.0128], ["Ga", 0.5169, 0.7463, 0.9996], ["In", 0.7206, 0.5135, 0.0038], ["O", 0.6816, 0.9832, 0.5488], ["Y", 0.5826, 0.394, 0.6852], ["Y", 0.268, 0.4417, 0.6782], ["La", 0.3928, 0.7248, 0.6859], ["O", 0.7599, 0.4759, 0.6793], ["O", 0.0296, 0.3619, 0.8234], ["O", 0.2215, 0.354, 0.8866], ["O", 0.1696, 0.0242, 0.6283], ["La", 0.5455, 0.7926, 0.7701], ["La", 0.6469, 0.3359, 0.5133], ["O", 0.9893, 0.2746, 0.5409], ["O", 0.7551, 0.8122, 0.4725], ["O", 0.9451, 0.7356, 0.9459], ["O", 0.5872, 0.6857, 0.5597], ["O", 0.1343, 0.6404, 0.9805], ["La", 0.9521, 0.4006, 0.6636], ["O", 0.8969, 0.4632, 0.6031], ["O", 0.4617, 0.2319, 0.5369], ["O", 0.0648, 0.6739, 0.867], ["O", 0.0764, 0.558, 0.5582], ["O", 0.4424, 0.7853, 0.622], ["O", 0.9418, 0.4918, 0.885], ["O", 0.2666, 0.5904, 0.7209], ["O", 0.2266, 0.1478, 0.7862], ["Y", 0.9433, 0.4514, 0.5364], ["O", 0.7279, 0.6707, 0.8746], ["La", 0.1457, 0.5397, 0.9197], ["O", 0.3447, 0.0673, 0.8678], ["O", 0.193, 0.8789, 0.8789], ["La", 0.3766, 0.8794, 0.9068], ["O", 0.2445, 0.8498, 0.6852], ["O", 0.5432, 0.8743, 0.7049], ["La", 0.6663, 0.2817, 0.9207], ["O", 0.7252, 0.0431, 0.7134], ["Y", 0.7059, 0.6693, 0.5126], ["O", 0.2688, 0.6959, 0.568], ["La", 0.0576, 0.2688, 0.768], ["O", 0.5156, 0.4563, 0.8848], ["O", 0.9214, 0.9763, 0.4651], ["O", 0.1791, 0.1798, 0.9719], ["O", 0.6358, 0.9797, 0.633], ["Y", 0.4006, 0.541, 0.7634], ["O", 0.8343, 0.2365, 0.8854], ["O", 0.7446, 0.1935, 0.4827], ["O", 0.3417, 0.0208, 0.9488], ["O", 0.1328, 0.9112, 0.7981], ["La", 0.4627, 0.5474, 0.9394], ["Y", 0.4268, 0.6082, 0.5904], ["O", 0.9894, 0.7858, 0.7161], ["O", 0.2989, 0.2131, 0.4716], ["O", 0.0881, 0.5359, 0.6665], ["Y", 0.8321, 0.5948, 0.9183], ["O", 0.528, 0.6383, 0.7277], ["O", 0.2939, 0.4751, 0.9591], ["O", 0.6597, 0.2908, 0.5754], ["O", 0.7461, 0.7574, 0.6201], ["La", 0.2235, 0.7275, 0.8247], ["Y", 0.136, 0.6229, 0.6112], ["La", 0.0568, 0.1388, 0.5844], ["O", 0.7566, 0.5014, 0.5343], ["O", 0.0631, 0.7937, 0.6133], ["O", 0.1798, 0.402, 0.4994], ["O", 0.5266, 0.1986, 0.8877], ["Y", 0.8005, 0.4393, 0.7431], ["Y", 0.734, 0.0035, 0.4883], ["O", 0.9022, 0.3755, 0.4603], ["Y", 0.0248, 0.8252, 0.895], ["La", 0.5349, 0.0669, 0.6854], ["La", 0.726, 0.5475, 0.6064], ["La", 0.7288, 0.1181, 0.5942], ["La", 0.9677, 0.7868, 0.4808], ["O", 0.0045, 0.2149, 0.6476], ["O", 0.0525, 0.1281, 0.8706], ["O", 0.4224, 0.9492, 0.5626], ["La", 0.9506, 0.8558, 0.7793], ["O", 0.1878, 0.1075, 0.535], ["O", 0.5056, 0.6365, 0.8094], ["O", 0.4425, 0.3913, 0.802], ["O", 0.901, 0.0278, 0.5769], ["O", 0.5635, 0.0319, 0.467], ["O", 0.8818, 0.2746, 0.7277], ["La", 0.1993, 0.5968, 0.5118], ["O", 0.5706, 0.2366, 0.6512], ["O", 0.4942, 0.4329, 0.4736], ["O", 0.0043, 0.5792, 0.4794], ["O", 0.0331, 0.3715, 0.9473], ["O", 0.4334, 0.7568, 0.9557], ["O", 0.4818, 0.3174, 0.9588], ["La", 0.9102, 0.1081, 0.6947], ["La", 0.3894, 0.2465, 0.761], ["La", 0.3427, 0.2116, 0.9207], ["O", 0.3114, 0.6095, 0.8876], ["O", 0.7345, 0.4627, 0.9461], ["O", 0.4168, 0.4012, 0.7153], ["La", 0.3812, 0.0599, 0.5083], ["O", 0.7975, 0.5068, 0.8012], ["O", 0.6398, 0.6104, 0.4532], ["Y", 0.1845, 0.046, 0.8403], ["O", 0.1008, 0.1323, 0.4395], ["O", 0.3625, 0.9271, 0.45], ["O", 0.5187, 0.1049, 0.7784], ["O", 0.0885, 0.0417, 0.7098], ["Y", 0.0845, 0.6219, 0.7286], ["O", 0.5316, 0.8915, 0.8598], ["O", 0.3921, 0.4533, 0.5591], ["O", 0.1661, 0.3091, 0.7103], ["O", 0.9835, 0.4787, 0.7458], ["O", 0.0443, 0.6872, 0.7881], ["O", 0.1673, 0.7671, 0.4795], ["O", 0.9123, 0.1024, 0.7868], ["O", 0.704, 0.0479, 0.8335], ["Y", 0.9726, 0.5365, 0.8218], ["Y", 0.3417, 0.4537, 0.852], ["Y", 0.4672, 0.3161, 0.5985], ["O", 0.6164, 0.6383, 0.9812], ["Y", 0.3596, 0.3577, 0.5058], ["O", 0.3475, 0.8024, 0.7691], ["La", 0.2794, 0.8813, 0.5972], ["O", 0.8881, 0.9406, 0.6548], ["O", 0.8947, 0.9013, 0.8596], ["O", 0.254, 0.5458, 0.8059], ["La", 0.7303, 0.8479, 0.6789], ["Y", 0.5765, 0.8625, 0.5853], ["O", 0.6447, 0.1628, 0.9801], ["O", 0.3064, 0.5863, 0.6385], ["Y", 0.071, 0.8886, 0.6693], ["O", 0.745, 0.8168, 0.7897], ["La", 0.2544, 0.9621, 0.7452], ["La", 0.7156, 0.1508, 0.7695], ["Y", 0.8925, 0.8475, 0.5914], ["Y", 0.7132, 0.8476, 0.8498], ["Y", 0.8792, 0.0898, 0.8499], ["La", 0.6312, 0.5262, 0.8364], ["O", 0.5426, 0.4812, 0.6261], ["O", 0.6479, 0.3242, 0.7418], ["O", 0.3072, 0.2934, 0.6363], ["O", 0.3497, 0.1064, 0.7067], ["Y", 0.2071, 0.1668, 0.6704], ["Y", 0.0124, 0.3094, 0.886], ["Y", 0.1095, 0.2283, 0.4943], ["Y", 0.5185, 0.0722, 0.8433], ["O", 0.8703, 0.7494, 0.5377]]}, "structure_after_r2scan": {"lattice_angstrom": [[11.782, 0.0, 0.0], [0.0, 11.782, 0.0], [0.0, 0.0, 34.606]], "sites_fractional": [["Ga", 0.9997, 0.0161, 0.4211], ["In", 0.2405, 0.2124, 0.4144], ["Ga", 0.9746, 0.477, 0.4349], ["In", 0.2625, 0.7863, 0.4289], ["Ga", 0.4927, 0.9724, 0.4244], ["In", 0.7868, 0.2519, 0.4304], ["Ga", 0.5357, 0.4993, 0.4306], ["In", 0.7171, 0.7257, 0.4193], ["As", 0.1125, 0.3764, 0.387], ["As", 0.4014, 0.1154, 0.3788], ["As", 0.1103, 0.8738, 0.3826], ["As", 0.3869, 0.6241, 0.3915], ["As", 0.628, 0.3634, 0.3865], ["As", 0.8818, 0.128, 0.3785], ["As", 0.6069, 0.8662, 0.3785], ["As", 0.8894, 0.6219, 0.3865], ["Ga", 0.0033, 0.2558, 0.3403], ["In", 0.2491, 0.9975, 0.34], ["Ga", 0.9991, 0.7471, 0.3407], ["In", 0.2511, 0.5029, 0.3443], ["Ga", 0.5059, 0.2542, 0.3402], ["In", 0.7463, 0.9977, 0.3396], ["Ga", 0.4892, 0.7396, 0.3401], ["In", 0.7507, 0.4978, 0.3422], ["As", 0.1151, 0.125, 0.2979], ["As", 0.385, 0.375, 0.2979], ["As", 0.1151, 0.625, 0.2979], ["As", 0.385, 0.875, 0.2979], ["As", 0.6151, 0.125, 0.2979], ["As", 0.885, 0.375, 0.2979], ["As", 0.6151, 0.625, 0.2979], ["As", 0.885, 0.875, 0.2979], ["Ga", 0.0, 0.0, 0.2553], ["In", 0.25, 0.25, 0.2553], ["Ga", 0.0, 0.5, 0.2553], ["In", 0.25, 0.75, 0.2553], ["Ga", 0.5, 0.0, 0.2553], ["In", 0.75, 0.25, 0.2553], ["Ga", 0.5, 0.5, 0.2553], ["In", 0.75, 0.75, 0.2553], ["As", 0.1151, 0.375, 0.2128], ["As", 0.385, 0.125, 0.2128], ["As", 0.1151, 0.875, 0.2128], ["As", 0.385, 0.625, 0.2128], ["As", 0.6151, 0.375, 0.2128], ["As", 0.885, 0.125, 0.2128], ["As", 0.6151, 0.875, 0.2128], ["As", 0.885, 0.625, 0.2128], ["Ga", 0.0, 0.25, 0.1702], ["In", 0.25, 0.0, 0.1702], ["Ga", 0.0, 0.75, 0.1702], ["In", 0.25, 0.5, 0.1702], ["Ga", 0.5, 0.25, 0.1702], ["In", 0.75, 0.0, 0.1702], ["Ga", 0.5, 0.75, 0.1702], ["In", 0.75, 0.5, 0.1702], ["As", 0.1151, 0.125, 0.1277], ["As", 0.385, 0.375, 0.1277], ["As", 0.1151, 0.625, 0.1277], ["As", 0.385, 0.875, 0.1277], ["As", 0.6151, 0.125, 0.1277], ["As", 0.885, 0.375, 0.1277], ["As", 0.6151, 0.625, 0.1277], ["As", 0.885, 0.875, 0.1277], ["Ga", 0.9973, 0.0017, 0.0822], ["In", 0.2565, 0.2452, 0.0854], ["Ga", 0.9951, 0.502, 0.085], ["In", 0.2414, 0.7615, 0.0834], ["Ga", 0.4991, 0.9994, 0.0855], ["In", 0.7594, 0.2447, 0.0847], ["Ga", 0.4996, 0.5002, 0.0874], ["In", 0.7518, 0.7503, 0.0835], ["As", 0.1206, 0.3785, 0.0461], ["As", 0.3924, 0.1241, 0.0418], ["As", 0.1083, 0.8795, 0.034], ["As", 0.3963, 0.6383, 0.0483], ["As", 0.6149, 0.3734, 0.0469], ["As", 0.9105, 0.1432, 0.038], ["As", 0.6144, 0.8784, 0.0404], ["As", 0.8839, 0.62, 0.0391], ["Ga", 0.0876, 0.2905, 0.9844], ["In", 0.2422, 0.0277, 0.9964], ["Ga", 0.014, 0.7182, 0.9935], ["In", 0.2449, 0.5282, 0.0115], ["Ga", 0.5249, 0.2417, 0.0016], ["In", 0.7334, 0.0443, 0.0125], ["Ga", 0.5145, 0.7377, 0.9995], ["In", 0.7243, 0.5075, 0.0017], ["O", 0.7021, 0.938, 0.5524], ["Y", 0.5662, 0.3902, 0.6874], ["Y", 0.2486, 0.4196, 0.6748], ["La", 0.3737, 0.7034, 0.6836], ["O", 0.7521, 0.4629, 0.6783], ["O", 0.0239, 0.3395, 0.8196], ["O", 0.2231, 0.3494, 0.8857], ["O", 0.1687, 0.9985, 0.6261], ["La", 0.5395, 0.7618, 0.7654], ["La", 0.6482, 0.3106, 0.5161], ["O", 0.9964, 0.2643, 0.5385], ["O", 0.7525, 0.7966, 0.4728], ["O", 0.9504, 0.727, 0.9436], ["O", 0.5798, 0.6662, 0.5609], ["O", 0.1351, 0.6323, 0.9799], ["La", 0.9411, 0.3807, 0.6612], ["O", 0.8935, 0.4593, 0.6014], ["O", 0.4641, 0.2155, 0.5362], ["O", 0.0566, 0.6688, 0.8636], ["O", 0.0813, 0.5265, 0.5555], ["O", 0.4183, 0.7728, 0.6198], ["O", 0.9487, 0.4794, 0.88], ["O", 0.2492, 0.5619, 0.7194], ["O", 0.2147, 0.1291, 0.7812], ["Y", 0.9352, 0.4381, 0.5365], ["O", 0.7298, 0.6649, 0.8757], ["La", 0.1507, 0.533, 0.9176], ["O", 0.3421, 0.0614, 0.8645], ["O", 0.193, 0.8682, 0.876], ["La", 0.3743, 0.8678, 0.9058], ["O", 0.1945, 0.7914, 0.6933], ["O", 0.5449, 0.8429, 0.7026], ["La", 0.6669, 0.2757, 0.9186], ["O", 0.7267, 0.024, 0.7134], ["Y", 0.6976, 0.6506, 0.5128], ["O", 0.261, 0.6743, 0.5644], ["La", 0.0486, 0.252, 0.7634], ["O", 0.5247, 0.4412, 0.8825], ["O", 0.9191, 0.9579, 0.4617], ["O", 0.178, 0.1755, 0.9703], ["O", 0.6301, 0.9694, 0.632], ["Y", 0.3815, 0.5119, 0.7612], ["O", 0.8345, 0.2265, 0.884], ["O", 0.7465, 0.1739, 0.4826], ["O", 0.3372, 0.0132, 0.9471], ["O", 0.1206, 0.899, 0.797], ["La", 0.4655, 0.5378, 0.9376], ["Y", 0.4178, 0.5885, 0.5893], ["O", 0.9385, 0.7858, 0.7103], ["O", 0.304, 0.1968, 0.4703], ["O", 0.0763, 0.5216, 0.663], ["Y", 0.8446, 0.5836, 0.915], ["O", 0.5059, 0.5984, 0.7218], ["O", 0.2966, 0.4692, 0.9589], ["O", 0.6608, 0.2559, 0.5783], ["O", 0.7393, 0.7407, 0.6191], ["La", 0.2157, 0.718, 0.8214], ["Y", 0.1243, 0.6048, 0.6077], ["La", 0.0562, 0.1237, 0.5819], ["O", 0.7454, 0.4822, 0.5344], ["O", 0.0498, 0.7758, 0.6077], ["O", 0.1882, 0.3851, 0.4924], ["O", 0.5303, 0.1796, 0.8883], ["Y", 0.7958, 0.4296, 0.7413], ["Y", 0.7415, 0.9836, 0.491], ["O", 0.8882, 0.369, 0.4583], ["Y", 0.0232, 0.8197, 0.892], ["La", 0.5373, 0.0442, 0.6852], ["La", 0.7181, 0.5351, 0.6072], ["La", 0.7505, 0.0937, 0.598], ["La", 0.9636, 0.7676, 0.4789], ["O", 0.9419, 0.1917, 0.6368], ["O", 0.0509, 0.1149, 0.8694], ["O", 0.4256, 0.929, 0.5583], ["La", 0.9327, 0.8426, 0.7773], ["O", 0.1929, 0.0862, 0.5336], ["O", 0.4941, 0.6053, 0.8058], ["O", 0.4128, 0.3616, 0.7999], ["O", 0.9153, 0.0068, 0.5659], ["O", 0.5699, 0.0116, 0.4679], ["O", 0.8696, 0.2619, 0.7258], ["La", 0.195, 0.5764, 0.508], ["O", 0.5504, 0.2266, 0.657], ["O", 0.502, 0.416, 0.4734], ["O", 0.0016, 0.5629, 0.4782], ["O", 0.0336, 0.3697, 0.9449], ["O", 0.4345, 0.75, 0.955], ["O", 0.4825, 0.3118, 0.9571], ["La", 0.9067, 0.0928, 0.693], ["La", 0.3851, 0.218, 0.7591], ["La", 0.3449, 0.2013, 0.9183], ["O", 0.3177, 0.6024, 0.8879], ["O", 0.741, 0.4587, 0.9442], ["O", 0.3921, 0.3713, 0.714], ["La", 0.3884, 0.0472, 0.5065], ["O", 0.8011, 0.4947, 0.8002], ["O", 0.6343, 0.6026, 0.4521], ["Y", 0.1811, 0.0351, 0.8377], ["O", 0.1002, 0.1228, 0.438], ["O", 0.365, 0.9152, 0.448], ["O", 0.5211, 0.0874, 0.7768], ["O", 0.0862, 0.0212, 0.7035], ["Y", 0.0748, 0.6207, 0.7211], ["O", 0.5296, 0.882, 0.8607], ["O", 0.39, 0.4326, 0.5588], ["O", 0.1277, 0.2819, 0.6966], ["O", 0.9807, 0.4689, 0.7427], ["O", 0.0386, 0.6791, 0.7815], ["O", 0.164, 0.7531, 0.4771], ["O", 0.9099, 0.0891, 0.7839], ["O", 0.7033, 0.0362, 0.8319], ["Y", 0.9817, 0.5205, 0.8162], ["Y", 0.3452, 0.4459, 0.8506], ["Y", 0.4661, 0.295, 0.6], ["O", 0.6104, 0.6267, 0.9821], ["Y", 0.3652, 0.3428, 0.5049], ["O", 0.3446, 0.7888, 0.7678], ["La", 0.2678, 0.8642, 0.585], ["O", 0.8779, 0.9381, 0.6456], ["O", 0.891, 0.8936, 0.8569], ["O", 0.2397, 0.5321, 0.8074], ["La", 0.7428, 0.8293, 0.6786], ["Y", 0.5708, 0.8434, 0.5875], ["O", 0.6469, 0.1598, 0.9798], ["O", 0.295, 0.5654, 0.6368], ["Y", 0.056, 0.8724, 0.6629], ["O", 0.7316, 0.7917, 0.7912], ["La", 0.2355, 0.9391, 0.743], ["La", 0.7127, 0.1431, 0.7674], ["Y", 0.8766, 0.8333, 0.5842], ["Y", 0.7096, 0.8399, 0.85], ["Y", 0.8783, 0.0818, 0.8473], ["La", 0.64, 0.5271, 0.836], ["O", 0.5338, 0.4634, 0.6259], ["O", 0.6396, 0.3209, 0.7434], ["O", 0.2982, 0.2716, 0.6326], ["O", 0.3448, 0.0726, 0.7043], ["Y", 0.2143, 0.1387, 0.667], ["Y", 0.0138, 0.2992, 0.8833], ["Y", 0.1165, 0.2121, 0.4935], ["Y", 0.5184, 0.0593, 0.8421], ["O", 0.8676, 0.7169, 0.535]]}, "definitions": "The barrier for holes is the channel's valence edge less the insulator's, and that for electrons is the insulator's conduction edge less the channel's. By our own rule, the glass's valence edge passes over one filled level for every 20 anions, which in oxides usually puts it 0.2 to 0.7 eV under the highest, and with nitrogen can put it further. Its conduction edge passes over up to as many empty levels that are spread over fewer than ten atoms.", "run_times": ["r²SCAN and HSE06 on the channel's crystal in our DFT code (8 atoms): 279 s on 16 vCPUs (AMD EPYC).", "melt, quench and vibrations of the glass with PET-MAD, 6 runs (95 atoms): 1,310 to 1,797 s each on 4 vCPUs (AMD EPYC).", "r²SCAN relaxation of the glass in our DFT code, 6 runs (95 atoms): 314 to 618 s each on 16 vCPUs (AMD EPYC, Intel Xeon).", "levels of the glass in our DFT code, once with HSE06 and twice with dielectric-dependent PBE0, 6 runs (95 atoms): 247 to 301 s each on 16 vCPUs (AMD EPYC).", "melt and quench of the insulator on the channel with PET-MAD, 10 runs (230 atoms): 493 to 1,729 s each on 16 vCPUs (AMD EPYC, Intel Xeon).", "r²SCAN relaxation of the stack in our DFT code, 10 runs (230 atoms): 365 to 614 s each on 16 vCPUs (AMD EPYC, Intel Xeon)."]}